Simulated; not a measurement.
{"formula": "Sr2PtZn2", "space_group": "C2/m", "property": "orbital make-up of the electronic states", "method": {"name": "r²SCAN, with Löwdin's projections of the states", "program": "our DFT code", "known_error": "In our tests on 61 crystals, our DFT code and VASP agreed within 0.05 eV on a centre and 1 point on a share nine times in ten, but another choice of orbitals often changes a share by 10 to 60% of itself, and typically moves a centre by 0.1 eV, or by 0.3 for an early metal's d and 0.7 for a metal's p."}, "notes": ["Our DFT code projects the states on free atoms' orbitals, made orthogonal by Löwdin's method, and our own script averages over energy, so counts and shares are approximate.", "A shell's centre is the mean energy of the middle 80% of its filled states, over all its element's atoms, and its marks are the means around their 10% and 90% points. Its count includes its share of the bonds, so a formally empty shell has one too.", "In our tests against measurement (in arXiv:1505.05245 and arXiv:2007.11150), r²SCAN put the d states of Zn and Cd 1.6 to 3.2 eV too high.", "Energies are from the Fermi level, and states are counted down to −12 eV, or −17 for Zn 3d. A shell may have gaps between its marks, so its centre is a mean and needn't be a level. Weight in a distant band can pull a mark far out, and the centre too.", "Densities of states are of both spins, and are converged to about 5%, except beside narrow peaks and in dips. Those at the Fermi level are averaged over about 0.1 eV, so beside a steep edge they take in its tail.", "The empty d shell of Sr is projected on for the shares, and not for the counts.", "The d shell of Sr is wide enough to take in part of the neighbours' states, so its weight at the Fermi level can be too high.", "These states are calculated without spin–orbit coupling, which would split Pt 5d."], "caution": "Some of these results are doubtful; see the notes after them.", "values": {"filled_shells": {"Pt 5d": {"electrons_per_atom": 9.5, "centre_eV": -3.12, "lower_mark_eV": -4.4, "upper_mark_eV": -2.3}, "Zn 3d": {"electrons_per_atom": 10.0, "centre_eV": -7.38, "lower_mark_eV": -7.6, "upper_mark_eV": -7.2}}, "states_at_the_fermi_level_per_eV_per_atom": 0.6, "mean_states_per_eV_per_atom_in_ranges_from_the_fermi_level": {"−1.5 to 0 eV": 0.39, "−0.3 to 0 eV": 0.53, "0 to 0.3 eV": 0.63, "0 to 1.5 eV": 0.65}, "shares_at_the_fermi_level_percent": {"Sr 4d": 49, "Pt 5d": 6, "the rest": 45}, "states_at_the_fermi_level_per_eV_per_atom_of_its_element": {"Sr 4d": 0.73, "Pt 5d": 0.17, "Zn 3d": 0.007}}, "structure": {"cell": {"a": 11.396, "b": 4.412, "c": 11.361, "beta": 115.13}, "sites": [["Sr", "4i", -0.0002, 0, 0.1609], ["Sr", "4i", 0.1972, 0, 0.6228], ["Pt", "4i", 0.2939, 0, 0.1688], ["Zn", "4i", 0.3125, 0, 0.945], ["Zn", "4i", 0.4965, 0, 0.6152]], "relaxed_in": "r²SCAN", "starting_structure": "a calculated one from the Alexandria database"}, "ground_state": {"method": "r²SCAN", "program": "our DFT code", "energy_above_hull_meV_per_atom": 11, "magnetic_order": "none"}, "notes_on_the_results": {"notes": ["Within 1.5 eV of the Fermi level the density of states, per eV and atom and averaged over about 0.1 eV, is highest (0.81) at +0.85 eV. Within 1.5 eV of the Fermi level it is lowest (0.31) at −0.55 eV.", "The rest of the states lies in shells that aren't named, such as most elements' outer s, or in no orbital, as between the atoms. At the Fermi level it is so large that the named shells are a poor description. Most metals' empty p shells aren't projected on, so their neighbours' counts and shares take in part of that weight."]}, "run_times": {"this_property": ["Our DFT code, r²SCAN single point with density of states, 2 runs (10 atoms, 9×9×9 k-mesh, 16×16×16 k-mesh for the density of states): 95 s to 1.9 min each on 16 vCPUs (AMD EPYC).", "Of these, the runs added for the analysis of the shells (methods run: r²SCAN) used 31 vCPU-minutes.", "Of these, the runs added for the analysis of the Fermi level (methods run: r²SCAN) used 25 vCPU-minutes.", "A calculation may also rest on runs that weren't added for it."]}}